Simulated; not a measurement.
{"formula": "C16H12N4S2", "space_group": "P-1", "property": "spin–orbit splittings at the band edges", "method": {"name": "r²SCAN with spin–orbit coupling", "program": "dft", "known_error": "In our tests on 11 semiconductors with no atom heavier than tellurium, r²SCAN's split-off energies were typically 5% under the measured ones (in Carrier and Wei, arXiv:cond-mat/0403409), while its gaps are usually too narrow, and its spin splittings have had only one test against measurement (Sakano et al., arXiv:1205.3005)."}, "notes": ["The bands, and so the gap, were made self-consistent with spin–orbit coupling, with no atom moved.", "The crystal has an inversion, which with time reversal keeps every level twofold, so no band's spins are split.", "Coordinates of k are in the reciprocal axes of the conventional cell."], "caution": "The crystal's structure or ground state is in some doubt; see the notes after the results.", "values": {"r²SCAN_gap_without_the_coupling_eV": 1.88, "r²SCAN_gap_with_the_coupling_eV": 1.88, "valence_top_at": "near k = (0.04, −0.17, 0.17)", "conduction_bottom_at": "zone-boundary point k = (0.5, 0.5, 0)", "valence_spin_splitting_meV": 0, "valence_spin_splitting_coefficient_α_eV_Å": 0, "conduction_spin_splitting_meV": 0, "conduction_spin_splitting_coefficient_α_eV_Å": 0}, "structure": {"cell": {"a": 7.124, "b": 8.649, "c": 11.787, "alpha": 84.25, "beta": 79.31, "gamma": 82.04}, "sites": [["C", "2i", 0.0053, 0.3191, 0.424], ["C", "2i", 0.0326, 0.4723, 0.4446], ["C", "2i", 0.0836, 0.4535, 0.9627], ["C", "2i", 0.076, 0.2708, 0.3126], ["C", "2i", 0.0897, 0.7769, 0.4833], ["C", "2i", 0.1276, 0.5689, 0.3542], ["C", "2i", 0.1538, 0.7234, 0.3764], ["C", "2i", 0.1944, 0.505, 0.2475], ["C", "2i", 0.3093, 0.9849, 0.7534], ["C", "2i", 0.3269, 0.2387, 0.6745], ["C", "2i", 0.4019, 0.9214, 0.6499], ["C", "2i", 0.413, 0.1911, 0.565], ["C", "2i", 0.4136, 0.0426, 0.0379], ["C", "2i", 0.4464, 0.7572, 0.6371], ["C", "2i", 0.454, 0.028, 0.5537], ["C", "2i", 0.4636, 0.2964, 0.4662], ["H", "2i", 0.0773, 0.7223, 0.0174], ["H", "2i", 0.0596, 0.1546, 0.2908], ["H", "2i", 0.1131, 0.8931, 0.5002], ["H", "2i", 0.1487, 0.241, 0.8904], ["H", "2i", 0.2262, 0.7965, 0.3062], ["H", "2i", 0.261, 0.9088, 0.8292], ["H", "2i", 0.2719, 0.5729, 0.1757], ["H", "2i", 0.2978, 0.3624, 0.6901], ["H", "2i", 0.324, 0.2548, 0.1058], ["H", "2i", 0.4063, 0.6763, 0.7113], ["H", "2i", 0.4275, 0.4209, 0.475], ["H", "2i", 0.4483, 0.7668, 0.9872], ["N", "2i", 0.0526, 0.3127, 0.9455], ["N", "2i", 0.1688, 0.3607, 0.2278], ["N", "2i", 0.2767, 0.1385, 0.7652], ["N", "2i", 0.4297, 0.188, 0.053], ["S", "2i", 0.2191, 0.9541, 0.0954], ["S", "2i", 0.2893, 0.5293, 0.9098]], "relaxed_in": "r²SCAN+rVV10", "starting_structure": "a measured one from the Crystallography Open Database"}, "ground_state": {"method": "r²SCAN+rVV10", "program": "dft", "energy_above_hull_meV_per_atom": 179, "magnetic_order": "none"}, "notes_on_the_results": {"notes": ["Without the coupling, neither edge is a threefold level that lies clear of the other bands, so no split-off energy is given.", "The remaining notes are on the crystal's structure and ground state.", "In our tests on crystals of molecules, so narrow a gap in r²SCAN+rVV10 was typically 25 to 40% narrower than HSE06's, which may itself be too narrow."]}, "run_times": {"this_property": ["r²SCAN single point, 2 runs (68 atoms): 17 s (18 k-points) and 39 s (72 k-points) on 16 vCPUs (Intel Xeon).", "r²SCAN single point with band energies, 3 runs (68 atoms, 18 k-points): from 12 s (bands at 30 k-points) to 48 s (bands at 87 k-points) on 16 vCPUs, summing to 94 s.", "r²SCAN+SOC single point with band energies (68 atoms, 18 k-points, with a search for the band edges over many further k-points): 21 s on 16 vCPUs (AMD EPYC).", "Together these used 46 vCPU-minutes."]}}